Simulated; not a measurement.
{"formula": "YAlO3", "space_group": "Imma", "property": "electronic permittivity and Born charges", "method": {"name": "HSE06 perturbation theory, with the ions held, on the structure from r²SCAN", "program": "dft", "known_error": "In our tests of HSE06 on 19 crystals without moments, the electronic permittivity was typically 2% from the measured one, and at worst 35% too low."}, "notes": ["The indices and the reflectance, at normal incidence, hold well below the gap and above the vibrations, and the polarisability is by Clausius and Mossotti's relation. A single permittivity is a mean over directions, and the single index and the reflectance follow from the mean electronic permittivity. The principal indices are listed lowest first, and the birefringence is their spread.", "Tensors have x along a and y in the plane of a and b, and a Born tensor is that of the atom at its site's listed position, with a row for each direction of the field. An element's sites are numbered in the structure's order.", "The structure's stability wasn't tested in HSE06.", "The remaining notes are on the crystal's structure and ground state.", "The gap in r²SCAN is typically 20 to 30% too narrow, by our tests."], "caution": "The crystal's structure or ground state is in some doubt; see the notes after the results.", "values": {"electronic_permittivity": 3.79, "refractive_index": 1.95, "principal_refractive_indices": [1.917, 1.952, 1.972], "birefringence": 0.055, "reflectance_below_the_gap": 0.103, "electronic_polarisability_Å3_per_formula_unit": 5.82, "electronic_permittivity_tensor": [[3.81, 0, 0], [0, 3.68, 0], [0, 0, 3.89]], "born_charges_e": [{"site": "Y", "mean": 3.92, "tensor": [[3.97, 0, 0], [0, 3.62, 0], [0, 0, 4.17]]}, {"site": "Al", "mean": 2.94, "tensor": [[2.84, 0, 0], [0, 3.02, 0.25], [0, -0.08, 2.97]]}, {"site": "O1", "mean": -2.29, "tensor": [[-2.08, 0, 0], [0, -2.36, 0], [0, 0, -2.42]]}, {"site": "O2", "mean": -2.29, "tensor": [[-2.36, 0, -0.03], [0, -2.14, 0], [-0.03, 0, -2.36]]}]}, "measured": ["Measured on YAlO3 (orthorhombic distorted perovskite (Pbnm), Pnma): electronic permittivity 3.625 (single crystal, along b, 300 K, spectroscopic ellipsometry).", "Measured on YAlO3 (orthorhombic distorted perovskite (Pbnm), Pnma): electronic permittivity 3.7 (single crystal, along c, 300 K, spectroscopic ellipsometry).", "Measured on YAlO3 (orthorhombic distorted perovskite (Pbnm), Pnma): electronic permittivity 3.677 (single crystal, along a, 300 K, spectroscopic ellipsometry).", "Measured on YAlO3 (Pnma): refractive index 1.95 (single crystal, at 370 nm, Ce-activated).", "Measured on YAlO3 (perovskite): refractive index 1.94 (emission peak 347 nm).", "Measured on YAlO3 (Pnma): refractive index 1.95 (298 K, Ce-activated).", "Measured on YAlO3 (Pnma): size of the birefringence 0.017 (single crystal, at 589 nm)."], "structure": {"cell": {"a": 5.203, "b": 7.416, "c": 5.243}, "sites": [["Y", "4e", 0, 0.25, 0.487], ["Al", "4a", 0, 0, 0], ["O", "4e", 0, 0.25, 0.9121], ["O", "8g", 0.25, 0.0483, 0.25]], "relaxed_in": "r²SCAN", "starting_structure": "a guess, made by putting other elements into another crystal's structure, and relaxing or resizing it with learned potentials"}, "ground_state": {"method": "r²SCAN", "program": "dft", "energy_above_hull_meV_per_atom": 25, "magnetic_order": "none"}, "notes_on_the_results": {"notes": ["The remaining notes are on the crystal's structure and ground state.", "The crystal lies 25 meV per atom above another structure of this formula, one from the Materials Project in space group Pnma."]}, "run_times": {"this_property": ["HSE06 single point (10 atoms, 3×3×3 k-mesh): 7 s on 16 vCPUs (AMD EPYC).", "HSE06 DFPT permittivity and Born charges with their ground state (10 atoms, 3×3×3 k-mesh, 4×4×4 k-mesh for the field's response in a reduced basis, 288-point k-mesh for the sum of the electric susceptibility, 3×3×3 k-mesh for the exact exchange in that response): 5.8 min on 16 vCPUs (AMD EPYC).", "Together these used 94 vCPU-minutes."]}}